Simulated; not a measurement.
{"material": "amorphous SiO₂/largely crystalline HfO₂ with an oxide layer of 50% Mg and 50% Th", "family": "dipole layers between amorphous silica and largely crystalline hafnia", "design": {"dopant": "Th", "codopant": "Mg", "share": 50}, "added_cations_1e14_per_cm2": {"Mg": 3.63, "Th": 3.63}, "method": "Learned potentials made this structure. NEP89 quenched the two films, and PET-MAD relaxed them, and then, with every mass set to 25 u, melted the middle of the stack at 5000 K, held it at 3200 K for 4.5 ps, cooled it to 1400 K in 9 ps and then to 100 K, and relaxed it. r²SCAN at 500 eV (PAW, Γ point, dipole correction) then relaxed it for up to 12 steps, towards 0.12 eV/Å. Atoms tagged 0 stayed where the potentials put them, and those tagged 2 moved as one body. The undoped stacks' and crystalline oxides' values were calculated beforehand in the DFT code, with the same PAW files. A threshold shift is the vacuum step of a blank, which is the same stack with a layer of HfO₂, less this stack's.", "check_against_measurements": "This method missed its check: for six elements, differences between mean shifts were 0.32 V off, where 0.25 was allowed and predicting no change gives 0.44. That supports a large change's direction, and not its size. The other quantities are unchecked. No measured shift was compared for Th.", "limits": "There is no silicon channel, gate metal or fixed charge, and the layer was put at the interface by hand. The potentials have no explicit long-range electrostatics. PET-MAD's energies favour large dipoles more than r²SCAN's do, so it probably exaggerates differences between layers. The slab's free faces can set its gap. The melt's height is fixed by an assumed volume for each oxide, which the added thickness mostly repeats.", "note": "This is one small glass. Its step scatters from glass to glass by 0.6 to 1.2 V, depending on the layer, so only the mean of many is a prediction. A state's shares are as the DFT code divides it among the atoms, and another division would give other shares.", "zero_of_the_shifts": "The blank only adds HfO₂ to HfO₂, which should shift nothing, yet its vacuum step lies 0.26 ± 0.05 V from that of the stack with no layer, for an unknown cause. So the zero of these shifts is unsure by about that much, and those from the blank were mostly more negative than the measured ones.", "threshold_shift_of_all_cells_V": {"mean": -0.279, "standard_error": 0.066, "cells": 128, "mean_from_the_stack_with_no_layer": -0.014}, "r2SCAN": {"vacuum_step_hafnia_less_silica_eV": -0.123, "slab_gap_eV": 3.986, "highest_filled_state_shares": {"O": 0.95, "Si": 0.0, "Hf": 0.04, "Mg": 0.0, "Th": 0.0}, "lowest_empty_state_shares": {"O": 0.64, "Si": 0.21, "Hf": 0.02, "Mg": 0.03, "Th": 0.11}, "threshold_shift_V": -1.732, "largest_force_left_eV_per_angstrom": 0.053, "dopants": {"Mg": {"effective_coordination_number": 4.39, "oxygen_bond_angstrom": 2.021, "share_of_its_oxygens_on_Si": 0.65, "share_of_its_oxygens_on_Hf": 0.47}, "Th": {"effective_coordination_number": 5.24, "oxygen_bond_angstrom": 2.31, "share_of_its_oxygens_on_Si": 0.47, "share_of_its_oxygens_on_Hf": 0.58}}, "Si_O_Si_bridges": 40, "oxygens_on_one_Si": 16, "O_O_bonds": 0}, "structure_from_the_learned_potentials": {"cell_angstrom": [10.5, 10.5, 29.0], "elements": "O O O O O O O O O O Si O O Si O Si O Si Si Si O O Si O Si Si O O O O O O O O O Si Si Si Si O O O O Si Si Si Si O O O O O O Si O Si Si Si O Si Si O O O Si O O O O O O O Hf O O Hf O O O Hf Hf O Hf O Hf Hf Hf Hf O Hf O O Hf O O O Hf Hf Hf O O O O O O O O O O O O Hf Hf O Hf Hf O O O Hf O O Hf O O O O O Hf O O O O O O Hf O O Hf O O O O Hf O Mg Th Th Th Mg Mg O O O O O Th O O O O O O Mg", "tags": "00000010100110011001011100111000000101111111001101010010101110101011111111121122221111221121212211222221111222121122121111112121212212212211222211111111111111111111", "positions_angstrom": [[5.554, 1.892, 6.334], [6.562, 4.452, 5.825], [10.26, 9.547, 7.771], [0.335, 1.472, 8.89], [4.855, 10.169, 7.698], [3.696, 0.195, 5.357], [5.746, 6.112, 15.41], [0.95, 10.071, 5.444], [6.558, 7.848, 18.217], [6.982, 8.707, 7.799], [5.445, 3.518, 6.628], [5.027, 4.886, 12.325], [4.165, 2.201, 12.228], [2.313, 3.588, 6.261], [0.058, 5.784, 8.036], [3.382, 6.961, 9.419], [9.858, 2.861, 11.056], [0.138, 5.9, 6.422], [1.889, 1.726, 8.493], [4.595, 3.592, 13.233], [4.656, 7.613, 8.603], [2.856, 5.448, 8.975], [3.372, 7.869, 12.348], [7.883, 3.436, 9.51], [2.177, 0.62, 5.818], [10.296, 10.442, 9.1], [8.821, 1.163, 14.03], [2.03, 0.607, 12.09], [7.574, 1.826, 11.685], [8.821, 9.131, 5.74], [3.919, 3.954, 6.17], [5.776, 3.847, 8.218], [0.394, 7.495, 6.072], [2.238, 0.575, 7.426], [6.264, 9.827, 5.558], [5.936, 8.832, 11.687], [7.304, 8.705, 6.186], [2.759, 1.885, 11.4], [1.235, 5.911, 9.176], [10.199, 9.742, 12.583], [8.866, 0.614, 9.843], [6.423, 5.612, 10.244], [3.782, 7.068, 10.99], [0.459, 3.963, 11.535], [7.601, 5.665, 6.268], [6.919, 4.729, 9.022], [6.142, 1.13, 16.275], [4.485, 9.118, 12.406], [7.612, 5.646, 7.89], [0.118, 4.291, 13.072], [9.173, 5.46, 5.821], [7.655, 1.759, 16.243], [2.057, 3.175, 7.809], [10.387, 9.056, 6.228], [0.72, 9.745, 10.187], [5.102, 0.3, 6.214], [6.383, 5.662, 11.88], [5.566, 8.991, 8.564], [0.595, 5.22, 10.5], [1.033, 9.799, 11.79], [8.498, 2.214, 10.403], [7.103, 7.134, 5.731], [3.342, 3.986, 14.169], [1.957, 2.213, 5.395], [7.062, 5.689, 16.273], [1.336, 4.87, 5.911], [5.908, 9.268, 10.132], [6.342, 7.318, 12.183], [1.911, 3.24, 11.572], [1.798, 7.481, 9.287], [2.877, 1.608, 9.795], [6.026, 0.011, 17.517], [4.673, 3.216, 18.233], [6.758, 5.144, 17.786], [8.331, 6.773, 19.936], [1.285, 7.39, 22.11], [9.637, 4.393, 18.322], [6.574, 2.55, 18.5], [8.285, 6.024, 23.586], [10.035, 4.725, 23.215], [4.788, 2.141, 22.113], [4.788, 6.022, 23.582], [10.193, 5.9, 19.489], [5.768, 0.265, 14.879], [0.896, 3.434, 17.669], [8.525, 8.547, 17.684], [6.533, 9.974, 23.212], [6.538, 4.728, 23.213], [9.992, 1.835, 17.794], [6.583, 0.814, 19.489], [6.534, 8.501, 21.82], [3.825, 4.966, 17.593], [1.284, 2.139, 22.114], [1.151, 1.901, 20.003], [1.284, 8.83, 23.635], [8.283, 0.772, 23.59], [4.762, 8.773, 18.262], [9.996, 0.622, 19.451], [10.033, 9.976, 23.213], [3.036, 3.251, 21.829], [10.036, 3.251, 21.827], [8.282, 8.831, 23.632], [4.789, 3.581, 23.64], [1.269, 9.903, 19.621], [10.228, 9.826, 17.552], [4.772, 7.301, 19.952], [4.594, 1.989, 19.93], [4.782, 0.772, 23.585], [10.035, 8.501, 21.823], [3.035, 8.502, 21.823], [2.723, 2.357, 18.041], [8.285, 7.389, 22.108], [3.171, 5.844, 19.463], [8.198, 9.565, 15.938], [4.784, 7.39, 22.108], [3.036, 4.725, 23.215], [1.49, 4.732, 19.172], [1.286, 6.02, 23.583], [7.947, 4.461, 15.75], [6.417, 6.158, 19.506], [10.136, 7.31, 18.019], [4.897, 4.735, 19.771], [1.324, 8.512, 18.16], [3.131, 7.382, 18.072], [8.286, 3.582, 23.64], [8.196, 9.917, 19.183], [10.032, 5.972, 21.628], [5.974, 2.962, 13.807], [8.285, 2.139, 22.115], [4.742, 10.053, 19.718], [1.285, 3.579, 23.643], [3.028, 0.723, 21.628], [1.821, 8.219, 16.053], [3.035, 5.974, 21.629], [10.031, 0.723, 21.63], [2.863, 0.804, 19.468], [4.785, 8.83, 23.636], [6.532, 0.724, 21.629], [9.666, 0.856, 15.902], [2.986, 10.029, 17.698], [1.282, 0.771, 23.587], [6.537, 5.973, 21.625], [6.538, 3.252, 21.826], [3.034, 9.977, 23.213], [1.932, 8.527, 12.21], [6.045, 1.164, 13.022], [6.542, 8.481, 14.886], [3.297, 6.163, 15.797], [8.451, 3.366, 13.895], [8.64, 0.198, 12.359], [8.153, 3.291, 17.554], [8.369, 1.781, 20.073], [1.352, 7.173, 19.934], [4.659, 8.512, 16.079], [3.491, 7.142, 13.748], [6.897, 9.782, 12.574], [2.878, 9.982, 15.423], [1.087, 0.499, 15.313], [1.536, 4.711, 16.215], [7.68, 5.078, 12.573], [10.3, 2.84, 15.537], [7.929, 7.076, 16.162], [4.938, 2.193, 16.457], [1.335, 3.705, 14.542]]}, "structure_after_r2SCAN": {"cell_angstrom": [10.5, 10.5, 29.0], "elements": "O O O O O O O O O O Si O O Si O Si O Si Si Si O O Si O Si Si O O O O O O O O O Si Si Si Si O O O O Si Si Si Si O O O O O O Si O Si Si Si O Si Si O O O Si O O O O O O O Hf O O Hf O O O Hf Hf O Hf O Hf Hf Hf Hf O Hf O O Hf O O O Hf Hf Hf O O O O O O O O O O O O Hf Hf O Hf Hf O O O Hf O O Hf O O O O O Hf O O O O O O Hf O O Hf O O O O Hf O Mg Th Th Th Mg Mg O O O O O Th O O O O O O Mg", "tags": "00000010100110011001011100111000000101111111001101010010101110101011111111121122221111221121212211222221111222121122121111112121212212212211222211111111111111111111", "positions_angstrom": [[5.554, 1.892, 6.334], [6.562, 4.452, 5.825], [10.26, 9.547, 7.771], [0.335, 1.472, 8.89], [4.855, 10.169, 7.698], [3.696, 0.195, 5.357], [5.612, 6.353, 15.355], [0.95, 10.071, 5.444], [6.355, 8.132, 18.001], [6.982, 8.707, 7.799], [5.445, 3.518, 6.628], [4.928, 4.964, 12.245], [4.112, 2.264, 12.175], [2.313, 3.588, 6.261], [0.058, 5.784, 8.036], [3.356, 6.98, 9.384], [9.8, 2.878, 11.051], [0.138, 5.9, 6.422], [1.889, 1.726, 8.493], [4.507, 3.679, 13.173], [4.656, 7.613, 8.603], [2.835, 5.458, 8.984], [3.323, 7.964, 12.284], [7.902, 3.458, 9.46], [2.177, 0.62, 5.818], [10.296, 10.442, 9.1], [8.726, 1.277, 13.946], [1.98, 0.659, 12.096], [7.482, 1.836, 11.584], [8.821, 9.131, 5.74], [3.919, 3.954, 6.17], [5.776, 3.847, 8.218], [0.394, 7.495, 6.072], [2.238, 0.575, 7.426], [6.264, 9.827, 5.558], [5.88, 8.907, 11.657], [7.304, 8.705, 6.186], [2.717, 1.919, 11.364], [1.22, 5.936, 9.174], [10.131, 9.82, 12.556], [8.858, 0.621, 9.8], [6.376, 5.637, 10.2], [3.698, 7.125, 10.953], [0.409, 3.995, 11.493], [7.601, 5.665, 6.268], [6.919, 4.729, 9.022], [5.98, 1.387, 16.128], [4.392, 9.241, 12.264], [7.612, 5.646, 7.89], [0.081, 4.36, 13.013], [9.173, 5.46, 5.821], [7.513, 1.967, 16.091], [2.057, 3.175, 7.809], [10.387, 9.056, 6.228], [0.722, 9.749, 10.183], [5.102, 0.3, 6.214], [6.297, 5.735, 11.834], [5.566, 8.991, 8.564], [0.545, 5.273, 10.483], [0.977, 9.855, 11.79], [8.465, 2.219, 10.362], [7.103, 7.134, 5.731], [3.22, 4.026, 14.067], [1.957, 2.213, 5.395], [6.921, 5.884, 16.2], [1.336, 4.87, 5.911], [5.916, 9.335, 10.103], [6.228, 7.384, 12.112], [1.85, 3.261, 11.443], [1.781, 7.509, 9.208], [2.882, 1.571, 9.779], [5.842, 0.282, 17.377], [4.576, 3.533, 18.097], [6.572, 5.374, 17.71], [8.182, 7.166, 19.7], [1.126, 7.744, 21.95], [9.486, 4.652, 18.242], [6.443, 2.801, 18.343], [8.126, 6.378, 23.426], [9.876, 5.079, 23.055], [4.628, 2.495, 21.953], [4.628, 6.375, 23.422], [10.056, 6.19, 19.346], [5.586, 0.473, 14.768], [0.753, 3.666, 17.647], [8.39, 8.729, 17.652], [6.374, 10.328, 23.052], [6.379, 5.082, 23.053], [9.816, 2.086, 17.683], [6.428, 1.091, 19.343], [6.374, 8.855, 21.66], [3.703, 5.286, 17.499], [1.125, 2.493, 21.954], [0.977, 2.253, 19.806], [1.125, 9.184, 23.475], [8.124, 1.126, 23.429], [4.572, 9.082, 18.123], [9.827, 0.9, 19.336], [9.874, 10.329, 23.053], [2.877, 3.604, 21.668], [9.876, 3.605, 21.667], [8.123, 9.184, 23.472], [4.629, 3.935, 23.479], [1.133, 10.224, 19.497], [10.058, 10.07, 17.471], [4.613, 7.632, 19.797], [4.458, 2.314, 19.783], [4.622, 1.126, 23.425], [9.876, 8.855, 21.663], [2.876, 8.856, 21.663], [2.623, 2.674, 17.919], [8.125, 7.743, 21.948], [3.024, 6.151, 19.343], [8.062, 9.751, 15.9], [4.625, 7.743, 21.948], [2.877, 5.079, 23.055], [1.34, 5.048, 19.069], [1.127, 6.374, 23.423], [7.774, 4.643, 15.676], [6.245, 6.479, 19.358], [10.055, 7.545, 17.846], [4.746, 5.054, 19.683], [1.184, 8.821, 18.028], [2.963, 7.672, 17.939], [8.127, 3.936, 23.479], [8.026, 10.191, 19.074], [9.873, 6.326, 21.467], [5.909, 3.08, 13.72], [8.126, 2.492, 21.954], [4.57, 10.366, 19.584], [1.125, 3.933, 23.482], [2.868, 1.077, 21.468], [1.68, 8.48, 15.9], [2.876, 6.328, 21.468], [9.872, 1.077, 21.469], [2.724, 1.119, 19.314], [4.625, 9.183, 23.476], [6.373, 1.077, 21.468], [9.527, 1.02, 15.827], [2.829, 10.327, 17.562], [1.123, 1.124, 23.427], [6.378, 6.327, 21.465], [6.379, 3.606, 21.665], [2.874, 10.33, 23.053], [1.858, 8.58, 12.225], [5.981, 1.288, 12.92], [6.408, 8.664, 14.905], [3.089, 6.433, 15.732], [8.373, 3.499, 13.871], [8.561, 0.256, 12.34], [8.062, 3.479, 17.448], [8.218, 2.089, 19.918], [1.195, 7.5, 19.796], [4.441, 8.759, 15.951], [3.512, 7.237, 13.663], [6.823, 9.84, 12.572], [2.758, 10.249, 15.255], [0.968, 0.8, 15.248], [1.423, 4.873, 16.145], [7.609, 5.188, 12.52], [10.095, 3.048, 15.444], [7.84, 7.239, 16.121], [4.81, 2.481, 16.324], [1.239, 3.791, 14.522]]}, "run_times": ["melt and quench of 2 cells with the learned potential PET-MAD, 64 runs (164 atoms): 2,047 to 6,307 s each on 4 vCPUs (AMD EPYC, Intel Xeon).", "r²SCAN relaxation, 128 runs (164 atoms): 174 to 1,179 s each on 16 vCPUs (AMD EPYC, Intel Xeon).", "HSE06 single point, 4 runs (164 atoms): 700 to 747 s each on 16 vCPUs (AMD EPYC)."]}